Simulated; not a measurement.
{"formula": "NpAl3", "space_group": "Pm-3m", "property": "altermagnetism and spin splitting", "method": {"name": "r²SCAN", "program": "dft", "known_error": "Its classing of a given order agreed with a second analysis for all 137 antiferromagnets in our tests, so it is as sure as the calculated order and structure."}, "notes": ["These values belong to the calculated collinear order, which may well not be the real one, and another order would have others.", "The values leave out spin–orbit coupling.", "The remaining notes are on the crystal's structure and ground state.", "A real form can lie above another if it is made at high pressure or temperature. DFT can also misrank two forms, as r²SCAN puts rutile above anatase, and hcp Co above bcc.", "A partly filled 5f shell has several states in r²SCAN, and a calculation can end in one that is up to 0.1 eV per atom above the lowest, with another gap and another ranking of the magnetic orders. In our tests, r²SCAN's volumes for metals with moments on uranium, plutonium or americium ran from 6% too small to 15% too large.", "The moments on neptunium are the spins alone, without the orbital moment, which opposes the spin and is usually as large or larger. The real moments on neptunium, and their order, may be quite different, and in many such metals they vanish.", "DFT can miss strong correlation in the 5f bands of neptunium, so the real states at the Fermi level may be quite different.", "r²SCAN can give a metal moments that are too large, or that the real one lacks, and can choose the wrong order."], "caution": "The crystal's structure or ground state is in some doubt; see the notes after the results.", "values": {"is_altermagnet": false, "largest_spin_moment_within_a_sphere_μB": 3.54}, "measured": ["Measured: ordered moment 1.2 μB (AuCu3 type, for Np, neutron diffraction or Mössbauer).", "Measured: ordered moment 1.3 μB (for Np, roughly, at a low temperature, by neutron diffraction and Mössbauer spectroscopy, on a polycrystal).", "Measured: ordered moment 1.3 μB (polycrystal, for Np, neutron diffraction and 237Np Mössbauer spectroscopy)."], "structure": {"cell": {"a": 4.267}, "sites": [["Np", "1a", 0, 0, 0], ["Al", "3c", 0, 0.5, 0.5]], "relaxed_in": "r²SCAN", "starting_structure": "a calculated one from the Materials Project"}, "ground_state": {"method": "r²SCAN", "program": "dft", "energy_above_hull_meV_per_atom": 30, "magnetic_order": "antiferromagnetic"}, "notes_on_the_results": {"notes": ["In the calculated order, spins are opposed in 2/3 of the Np–Np pairs at 4.27 Å and in 2/3 at 6.03 Å. The real crystal's pattern can be another.", "It isn't an altermagnet, since a translation takes one spin's atoms to the other's, which makes the two spins' bands the same at every k-point. None of the orders that were searched is one.", "The remaining notes are on the crystal's structure and ground state.", "The crystal lies 30 meV per atom above another structure of this formula, one from the Materials Project in space group P6_3/mmc.", "In its magnetic order, a distortion strains the crystal by up to 0.6%, which is averaged out in the structure that is given."]}}